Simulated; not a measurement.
{"formula": "Ba3SrBi2S", "space_group": "Immm", "property": "band gap under pressure", "method": {"name": "r²SCAN+rVV10, from cells of slightly less and more volume with the shape and atoms relaxed, at 0 K", "program": "dft", "known_error": "In our tests of r²SCAN on nine mostly stiff crystals without moments, the gap's dE/d ln V was on average 1.0 eV from the measured one and its dE/dP 7 meV per GPa, though a soft crystal's error per GPa can be many times that."}, "notes": ["The remaining notes are on the crystal's structure and ground state.", "The ground state's two gaps alone don't show whether spin–orbit coupling has inverted the bands.", "Without spin–orbit coupling, the gap in r²SCAN+rVV10 of a compound of Pb, Bi or Po can be far wider than the real one, as it is in PbTe and Bi₂Te₃.", "With spin–orbit coupling a gap in r²SCAN+rVV10 is usually too narrow, unless the bands are inverted, so it needn't be nearer the real one than the gap without."], "caution": "Some of these results are doubtful; see the notes after them.", "structure": {"cell": {"a": 5.567, "b": 5.757, "c": 18.362}, "sites": [["Ba", "2a", 0, 0, 0], ["Ba", "4j", 0.5, 0, 0.324], ["Sr", "2c", 0.5, 0.5, 0], ["Bi", "4j", 0.5, 0, 0.1323], ["S", "2d", 0.5, 0, 0.5]], "relaxed_in": "r²SCAN+rVV10", "starting_structure": "a calculated one from the Alexandria database"}, "values": {"gap_slope_with_pressure_meV_per_GPa": -36.8, "gap_slope_with_log_volume_eV": 1.17, "least_direct_gap_slope_with_log_volume_eV": 1.19, "hydrostatic_bulk_modulus_GPa": 31.8}, "ground_state": {"method": "r²SCAN+rVV10", "program": "dft", "energy_above_hull_meV_per_atom": 79, "band_gap_eV": 0.84, "band_gap_with_spin_orbit_eV": 0.41, "magnetic_order": "none"}, "notes_on_the_results": {"notes": ["With 2% less and more volume (steps of 0.02 in ln V), and the shape and atoms relaxed, the pressure changes by +0.66 and −0.61 GPa, which is a bulk modulus of 31.8 GPa. Each 1% of volume changes a by 0.34%, b by 0.33% and c by 0.33%.", "The r²SCAN+rVV10 gap changes by −24 meV when squeezed and by +22 meV when stretched, so dE/d ln V is 1.17 eV and dE/dP is −36.8 meV per GPa.", "The least direct gap changes by −25 meV when squeezed and by +23 meV when stretched, so its dE/d ln V is 1.19 eV and its dE/dP is −37.5 meV per GPa.", "Spin–orbit coupling more than halves the gap in r²SCAN+rVV10, so these values, which leave it out, may be far off."]}, "run_times": {"this_property": ["r²SCAN+rVV10 relaxation in a fixed cell, 6 runs (7 atoms, 147 k-points): from 7 s (1 step) to 11 s (3 steps) on 16 vCPUs (AMD EPYC), summing to 54 s.", "r²SCAN+rVV10 single point with band energies, 3 runs (7 atoms, 72 k-points, bands at 32 k-points): 17 s each on 4 vCPUs (AMD EPYC), summing to 51 s.", "Together these used 18 vCPU-minutes."]}}